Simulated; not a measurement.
{"formula": "MnFeSe2", "space_group": "P-4m2", "property": "magnetic ordering temperature, exchange couplings and magnons", "method": {"name": "r²SCAN linear response, with a classical Monte Carlo", "program": "The DFT code and UppASD 6.0.2"}, "notes": ["These values belong to the calculated collinear order, which may well not be the real one, and another order would have others.", "The spins are turned slightly, with all the electrons free to relax, and the energy is mapped on E = −Σ J e·e over pairs of unit vectors, so a positive J favours parallel spins.", "The model leaves out anisotropy, which can hold a collinear order against a small gain.", "The Curie–Weiss temperature is much rougher than an ordering temperature, and can have the wrong sign where couplings compete.", "A coupling's neighbours are the number of such pairs that an atom of its first site has, on average.", "The remaining notes are on the crystal's structure and ground state.", "r²SCAN's large moments can open a gap in a chalcogenide or pnictide of Fe, Co or Ni that is really a metal, as FeSe is, though a real gap may also be over twice as wide.", "r²SCAN+rVV10 can choose the wrong magnetic order, or give one to a crystal that really has none."], "caution": "Some of these results are doubtful; see the notes after them.", "values": {"neel_temperature_K": null, "mean_field_temperature_K": null, "curie_weiss_temperature_K": -1660, "model_keeps_the_order": false, "magnon_bandwidth_meV": null, "mean_spins_with_what_they_induce_μB": {"Mn": 4.25, "Fe": 3.54}, "chief_couplings": [{"pair": "Mn–Fe", "distance_Å": 2.83, "neighbours": 3, "spins": "opposed", "J_meV": -110.4}, {"pair": "Mn–Fe", "distance_Å": 2.83, "neighbours": 1, "spins": "parallel", "J_meV": 23.6}, {"pair": "Mn–Fe", "distance_Å": 6.32, "neighbours": 2, "spins": "parallel", "J_meV": 3.3}, {"pair": "Mn–Fe", "distance_Å": 6.32, "neighbours": 4, "spins": "half opposed", "J_meV": -0.8}, {"pair": "Mn–Fe", "distance_Å": 6.32, "neighbours": 2, "spins": "parallel", "J_meV": 0.5}, {"pair": "Mn–Fe", "distance_Å": 8.39, "neighbours": 16, "spins": "75% opposed", "J_meV": {"from": -0.46, "to": 0.09}}, {"pair": "Mn–Mn", "distance_Å": 4.0, "neighbours": 2, "spins": "opposed", "J_meV": -37.7}, {"pair": "Mn–Mn", "distance_Å": 4.0, "neighbours": 2, "spins": "parallel", "J_meV": -17.8}, {"pair": "Mn–Mn", "distance_Å": 5.65, "neighbours": 4, "spins": "half opposed", "J_meV": -7.1}, {"pair": "Fe–Fe", "distance_Å": 4.0, "neighbours": 2, "spins": "parallel", "J_meV": -44.1}, {"pair": "Fe–Fe", "distance_Å": 4.0, "neighbours": 2, "spins": "opposed", "J_meV": -10.1}]}, "structure": {"cell": {"a": 3.998, "c": 5.512}, "sites": [["Mn", "1a", 0, 0, 0], ["Fe", "1b", 0.5, 0.5, 0], ["Se", "2g", 0, 0.5, 0.2641]], "relaxed_in": "r²SCAN+rVV10", "starting_structure": "a calculated one from the Alexandria database"}, "ground_state": {"method": "r²SCAN+rVV10", "program": "dft", "energy_above_hull_meV_per_atom": 87, "magnetic_order": "antiferromagnetic"}, "notes_on_the_results": {"notes": ["In this calculation it is an insulator.", "All of one atom's couplings add up to: Mn +403, Fe +301 meV. In such a sum each counts as positive where it favours this order. The model fades them out between 7 and 14 Å, and each sum is of the faded ones, though the chief couplings are given whole. Pairs that the crystal's symmetry relates have different couplings in this order, which no Heisenberg model on a rigid lattice would give. One cause may be that the order strains the cell, so that the pairs' lengths differ from those listed by up to 0.12 Å. The couplings are therefore averaged for all but the magnons, and then add up to: Mn +156, Fe +159 meV. In the model, parallel spins lie 295 meV per spin above this order, with the structure held.", "Cooled in UppASD, the model ends in a spiral or canted state, 9.0 meV per spin below this order. That gain is 10.2% of the cooled state's energy. In that state the Mn–Fe pairs at 2.83 Å that are parallel in this order have a mean cosine of −0.93, and the Mn–Mn pairs at 4.00 Å that are opposed in this order have a mean cosine of +0.93.", "In a classical Monte Carlo (UppASD) it is disordered even at a twenty-fifth of the 681 K of mean field, so no ordering temperature or magnons are given.", "The response is on a k-mesh of 90 points, with a smearing of 0.05 eV.", "With the same couplings, quantum spins that all had one S would have mean-field and Curie–Weiss temperatures (S + 1)/S times as large as these classical ones. But the model's moments differ in size, and if the real spins do too, no such factor holds.", "For Cr, Mn, Fe and Ni, r²SCAN's couplings are usually too strong (judging by Alaei et al., arXiv:2504.15764). Classical spins order too low, which partly hides that in the temperature.", "The remaining notes are on the crystal's structure and ground state.", "The crystal's relaxation moved far from the starting structure.", "In its magnetic order, a distortion strains the crystal by up to 1.7% and shifts atoms by up to 0.07 Å, which is averaged out in the structure that is given."]}, "run_times": {"this_property": ["r²SCAN single point (16 atoms, 48 k-points, spin-polarised, light settings): 16 s on 4 vCPUs (AMD EPYC).", "r²SCAN single point with exchange couplings (16 atoms, 90 k-points, spin-polarised): 12 min on 16 vCPUs (Intel Xeon).", "UppASD, classical Heisenberg Monte Carlo temperature scan with the model's ground state and spin waves (8 spins and 1,064 couplings per cell, supercells of some thousands of spins): 5.1 min on 2 vCPUs (AMD EPYC).", "Together these used 3.3 vCPU-hours."]}}